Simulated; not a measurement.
{"property": "core-level binding energies and their shifts (XPS)", "surface": "amorphous InGaZnO₄ with 6.9 OH per nm²", "species": "What this step leaves on the surface.", "step": "Co-reactant's ligand exchange, on amorphous InGaZnO₄ with 6.9 OH per nm²: first AlMe₂Cl monomer binds at O–H and loses Me as CH₄; and in this step H₂O replaces the grafted group's Me with OH, releasing CH₄", "equation": "O–AlMeCl* + H₂O → O–AlCl(OH)* + CH₄", "notation": "A star marks what is bound to the surface. The atoms before a grafted atom count the surface's hydrogens that its ligands have taken, and it may be bonded to more. Me is methyl.", "molecules": ["AlMe₂Cl, chlorodimethylaluminium (DMAC)", "H₂O, water", "CH₄, methane"], "structure_from": "r²SCAN+rVV10 in our DFT code relaxed it, after a search with a learned potential. In that functional the step's energy is -1.49 eV, where a negative one is downhill. That doesn't show that the step occurs, and the product may have lower forms.", "series": ["Core levels after a step on several surfaces: first AlMe₂Cl monomer binds at X–H and loses Me as CH₄; and in this step H₂O replaces the grafted group's Me with OH, releasing CH₄, changing the surface", "Core levels after a step on amorphous InGaZnO₄ with 6.9 OH per nm²: first a precursor of Al binds at O–H and loses Me as CH₄; and in this step H₂O replaces the grafted group's Me with OH, releasing CH₄, changing the rest of the precursor"], "slab": "The slab was cut from a glass that the learned potential PET-MAD-S 1.6 quenched from the melt, and that r²SCAN+rVV10 relaxed to zero stress. Its lower part is held, and carries three split water molecules. That potential placed the water, and annealed the slab, and r²SCAN+rVV10 then chose among several forms. Here its cell has 56 O, 12 Zn, 12 In, 12 Ga, 14 H, Al and Cl in all, on 1.16 nm², which makes 0.86 of the added species per nm². This is one patch of 1.2 nm² of one glass, whose sites differ from each other and from other patches'. The clean face is metastable, as a rearranged form of a slab of 105 atoms lies about 0.4 eV lower in r²SCAN+rVV10.", "definition": "A binding energy is the energy that takes one electron out of that atom's core shell, with the other electrons relaxed and the nuclei held, as in the main line of an X-ray photoelectron spectrum (XPS). It counts from the clean face's vacuum level, with the substrate's own lines held where they are on the clean face, as spectra are aligned in practice. A measured spectrum counts from the sample's Fermi level, and so lies several eV lower, so it's the distances between the lines here, the substrate's included, that compare with one. A shift is this line less the other, so that a positive one is a higher binding energy. Its initial-state part is the change in the depth of the shell's Kohn–Sham level without a hole, and its final-state part is the rest, which is negative where the hole is better screened. Satellites, multiplets and vibrations are left out.", "method": "Plane-wave PAW DFT in VASP 6.6.1, in r²SCAN, HSE06 and PBEsol, all on that one structure, with a cutoff of 450 eV, real-space projectors, Gaussian smearing of 0.05 eV, the Γ point, and the Coulomb kernel cut off across the vacuum. The PAW files are O, Zn, In_d, Ga_d, H, Al_GW and Cl_GW. Each energy is the difference of two self-consistent total energies, with and without the hole (ΔSCF). The hole is spherical and has no spin, and the rest of the core is frozen. The runs have no spin. The electron leaves the slab. Our own classical correction turns the thin slab, with a hole in every cell, into a thick solid with one hole. It treats the hole as a charge in a layered dielectric (after Komsa and Pasquarello, Phys. Rev. Lett. 110, 095505, 2013), whose permittivity is the slab's own answer to a field in r²SCAN. With a hole the bands' fillings are held, with few or no empty bands, so VASP's warnings of too few bands and of their order are expected. The energy is minimised until a step gains under 3 meV, or for at most 16 steps (twice, if those still gain over 30), in PBEsol from the ground state's orbitals, and then in each other functional from the last one's. That aims at the state which grows out of the ground state, though where the hole pulls an empty level down, electrons can drift into it. Charges are Bader's, from critic2, and count the hole's own. They're only a rough guide to a shift, since a hole makes its atom's basin swell, and the border between two atoms of one element moves easily. So a species' gain of Bader electrons overstates what the hole draws from the slab, most of all where its atom is bonded to the surface. A bond here is a distance within about 0.4 Å of the sum of two covalent radii. For H that is 0.3 Å, so a line's fragment may be named without an H that bridges to the surface.", "scale": "The calculation gives only differences, so each functional is made to match one measured line of each element, which no shift depends on: Al 2p3/2 at 72.7 eV from the Fermi level in aluminium (as given by Preobrajenski et al., 2021), with HSE06 made to match r²SCAN on AlCl3 gas instead; O 1s at 539.9 eV in H2O gas (as given by Ozaki et al., 2016); Cl 2p3/2 at 207.39 eV in HCl gas (as given by Beach, 1985); Zn 2p3/2 at 1021.8 eV from the Fermi level in zinc (as given by the X-Ray Data Booklet), with HSE06 made to match r²SCAN on ZnMe2 gas instead; Ga 2p3/2 at 1116.4 eV from the Fermi level in gallium (as given by the X-Ray Data Booklet), with HSE06 made to match r²SCAN on GaMe3 gas instead; In 3d5/2 at 443.9 eV from the Fermi level in indium (as given by the X-Ray Data Booklet), with HSE06 made to match r²SCAN on InMe3 gas instead. ", "known_errors": "Our lab check was on OH, water and small molecules on oxides, half of them on TiO₂. r²SCAN missed 14 measured shifts between two lines of one element in one sample by 0.30 eV on average, or 11% of their mean size (HSE06 by 0.31 eV and PBEsol by 0.29 eV), and by 1.1 at most, and had the right sign in 14 of the 14 of 0.2 eV or more. It missed 4 distances between lines of unlike elements by 0.34 eV on average, or 0.16% (HSE06 by 0.26 eV and PBEsol by 0.53 eV), and by 0.5 at most. That met our own marks. It had no case like this one, with such a species on this sort of substrate, so these values' errors may be larger. The scale of Al, Zn, Ga and In is set in a metallic crystal, and carries over to other materials less well. On such scales r²SCAN's binding energies of gases were off from measurements by -0.1 to +0.1 eV for Sn, -1.2 to -0.3 eV for Ti, -1.1 to -0.3 eV for Cr, +0.3 to +0.4 eV for Fe and +0.2 to +0.9 eV for Co (at most 0.3%), and no other element was tested. A distance between such a line and another element's has that error too, and shifts between like compounds should be surer. On the molecules by which we chose the PAW files, r²SCAN's shifts differed on average from those of all-electron PySCF, whose whole core relaxes, by 0.15 eV for Al (6%; 6 molecules; 0.09 eV in the final-state part alone), 0.03 eV for O (2%; 8 molecules; 0.05 eV in the final-state part alone), 0.09 eV for Cl (3%; 7 molecules; 0.03 eV in the final-state part alone), 0.14 eV for Zn (6%; 3 molecules; 0.29 eV in the final-state part alone), 0.04 eV for Ga (2%; 4 molecules; 0.29 eV in the final-state part alone) and 0.04 eV for In (2%; 3 molecules; 0.08 eV in the final-state part alone). In tests on a few insulators and semiconductors, a line moved by 0.03 eV on average and 0.16 at most with the holes twice as far apart, at the same coverage (21 holes, in PBEsol); by 0.03 eV on average and 0.10 at most with a thicker slab (9 holes, in PBEsol); by 0.01 eV on average and 0.08 at most with a finer k-mesh (15 holes, in PBEsol); by 0.03 eV on average and 0.13 at most with a cutoff of 600 eV and exact projectors (9 holes, in r²SCAN). Between our thin slabs of one compound, the distance of the substrate's own lines from each other varies by up to about 0.4 eV (0.7 in SrTiO₃). No shift of a surface species from a free molecule was checked against measurements, and such a one also has the error of the face's vacuum level. The lines are for this coverage, and include the field of the species in the other cells. In three PBEsol tests outside metals, a quarter of the coverage moved a line by 0.14 to 0.37 eV, or 14 to 27% of the species' change to the vacuum level. A line also depends on its structure: bonds 0.02 Å shorter moved one molecule's Hf 4f by 0.22 eV.", "doubts_on_the_structure": ["Each line's atom is described by its bonds in the structure that was used."], "not_calculated": "The lines of 2 further sorts of atom in or beside the species.", "substrate": {"about": "Its own lines are of a hole on one atom near the clean slab's middle, which is only 5 Å under its outermost atoms, moved by their initial-state shifts to the mean of that element's atoms there.", "binding_energy_eV": {"In 3d5/2": {"r²SCAN": 448.97, "HSE06": 449.05, "PBEsol": 448.82}, "Ga 2p3/2": {"r²SCAN": 1121.72, "HSE06": 1121.84, "PBEsol": 1121.49}, "Zn 2p3/2": {"r²SCAN": 1025.85, "HSE06": 1025.97, "PBEsol": 1025.75}, "O 1s": {"r²SCAN": 534.55, "HSE06": 534.54, "PBEsol": 534.64}}, "standard_deviation_of_those_atoms'_levels_in_r²SCAN_eV": {"In": 0.35, "Ga": 0.36, "Zn": 0.21, "O": 0.43}, "electronic_permittivity_in_the_slab's_middle_in_r²SCAN": 4.0, "change_of_the_vacuum_level_from_the_clean_face's_in_r²SCAN_eV": 0.49}, "lines": [{"line": "Al 2p3/2", "atom": "Al1", "which_is": "Al in AlClHO, bonded to O and Cl, and to 2 O of the surface", "atoms_like_it_with_itself": 1, "bond_lengths_ang": {"O": [1.79], "Cl": [2.12], "surface O": [1.72, 1.82]}, "height_over_the_clean_face's_outermost_heavy_atom_ang": 0.9, "binding_energy_eV": {"r²SCAN": 79.24, "HSE06": 79.24, "PBEsol": 79.01}, "shifts": [{"from": "free AlMe2Cl's Al bonded to 2 C and Cl", "eV": {"r²SCAN": -1.21, "HSE06": -1.19, "PBEsol": -1.36}, "initial-state_part_in_r²SCAN_eV": -0.24, "final-state_part_in_r²SCAN_eV": -0.97}], "in_r²SCAN": {"bader_charge_without_and_with_the_hole_e": [2.45, 2.84], "species'_gain_of_bader_electrons_with_the_hole": 0.33, "correction_for_the_hole's_images_already_included_eV": 3.07}}, {"line": "O 1s", "atom": "O2", "which_is": "O in AlClHO, bonded to H and Al, and to Zn of the surface", "atoms_like_it_with_itself": 1, "bond_lengths_ang": {"H": [0.96], "Al": [1.79], "surface Zn": [2.19]}, "height_over_the_clean_face's_outermost_heavy_atom_ang": 0.4, "binding_energy_eV": {"r²SCAN": 537.19, "HSE06": 537.2, "PBEsol": 537.15}, "shifts": [{"from": "the substrate's own line", "eV": {"r²SCAN": 2.64, "HSE06": 2.66, "PBEsol": 2.51}, "initial-state_part_in_r²SCAN_eV": 0.79, "final-state_part_in_r²SCAN_eV": 1.85}, {"from": "free H2O's O bonded to 2 H", "eV": {"r²SCAN": -2.71, "HSE06": -2.7, "PBEsol": -2.75}, "initial-state_part_in_r²SCAN_eV": -0.04, "final-state_part_in_r²SCAN_eV": -2.67}], "in_r²SCAN": {"bader_charge_without_and_with_the_hole_e": [-1.44, -0.84], "species'_gain_of_bader_electrons_with_the_hole": 0.17, "correction_for_the_hole's_images_already_included_eV": 3.0}}, {"line": "Cl 2p3/2", "atom": "Cl3", "which_is": "Cl in AlClHO, bonded to Al", "atoms_like_it_with_itself": 1, "bond_lengths_ang": {"Al": [2.12]}, "height_over_the_clean_face's_outermost_heavy_atom_ang": 3.0, "binding_energy_eV": {"r²SCAN": 204.16, "HSE06": 204.2, "PBEsol": 204.14}, "shifts": [{"from": "free AlMe2Cl's Cl bonded to Al", "eV": {"r²SCAN": -1.19, "HSE06": -1.13, "PBEsol": -1.23}, "initial-state_part_in_r²SCAN_eV": -0.41, "final-state_part_in_r²SCAN_eV": -0.78}], "in_r²SCAN": {"bader_charge_without_and_with_the_hole_e": [-0.83, 0.03], "species'_gain_of_bader_electrons_with_the_hole": 0.14, "correction_for_the_hole's_images_already_included_eV": 3.33}}, {"line": "O 1s", "atom": "O4", "which_is": "surface O bonded to H and In, and to Al of the species", "atoms_like_it_with_itself": 1, "bond_lengths_ang": {"H": [0.96], "In": [2.19], "species Al": [1.82]}, "height_over_the_clean_face's_outermost_heavy_atom_ang": 0.4, "binding_energy_eV": {"r²SCAN": 537.84, "HSE06": 537.86, "PBEsol": 537.71}, "shifts": [{"from": "the substrate's own line", "eV": {"r²SCAN": 3.29, "HSE06": 3.33, "PBEsol": 3.07}, "initial-state_part_in_r²SCAN_eV": 1.58, "final-state_part_in_r²SCAN_eV": 1.71}], "in_r²SCAN": {"bader_charge_without_and_with_the_hole_e": [-1.42, -0.88], "correction_for_the_hole's_images_already_included_eV": 2.97}}, {"line": "Zn 2p3/2", "atom": "Zn5", "which_is": "surface Zn bonded to 3 O, and to O of the species", "atoms_like_it_with_itself": 1, "bond_lengths_ang": {"O": [1.85, 1.97, 2.02], "species O": [2.19]}, "height_over_the_clean_face's_outermost_heavy_atom_ang": -0.9, "binding_energy_eV": {"r²SCAN": 1026.51, "HSE06": 1026.65, "PBEsol": 1026.38}, "shifts": [{"from": "the substrate's own line", "eV": {"r²SCAN": 0.66, "HSE06": 0.68, "PBEsol": 0.63}, "initial-state_part_in_r²SCAN_eV": 0.33, "final-state_part_in_r²SCAN_eV": 0.33}], "in_r²SCAN": {"bader_charge_without_and_with_the_hole_e": [1.3, 1.9], "correction_for_the_hole's_images_already_included_eV": 2.77}}, {"line": "Ga 2p3/2", "atom": "Ga6", "which_is": "surface Ga bonded to 5 O", "atoms_like_it_with_itself": 1, "bond_lengths_ang": {"O": [1.86, 1.89, 1.97, 2.0, 2.05]}, "height_over_the_clean_face's_outermost_heavy_atom_ang": -4.4, "binding_energy_eV": {"r²SCAN": 1121.98, "HSE06": 1122.14, "PBEsol": 1121.75}, "shifts": [{"from": "the substrate's own line", "eV": {"r²SCAN": 0.26, "HSE06": 0.29, "PBEsol": 0.26}, "initial-state_part_in_r²SCAN_eV": 0.1, "final-state_part_in_r²SCAN_eV": 0.16}], "in_r²SCAN": {"bader_charge_without_and_with_the_hole_e": [1.92, 2.3], "correction_for_the_hole's_images_already_included_eV": 2.49}}, {"line": "O 1s", "atom": "O7", "which_is": "surface O bonded to 2 Zn, and to Al of the species", "atoms_like_it_with_itself": 1, "bond_lengths_ang": {"Zn": [1.9, 1.97], "species Al": [1.72]}, "height_over_the_clean_face's_outermost_heavy_atom_ang": -0.1, "binding_energy_eV": {"r²SCAN": 535.05, "HSE06": 535.03, "PBEsol": 535.16}, "shifts": [{"from": "the substrate's own line", "eV": {"r²SCAN": 0.5, "HSE06": 0.5, "PBEsol": 0.52}, "initial-state_part_in_r²SCAN_eV": -0.29, "final-state_part_in_r²SCAN_eV": 0.79}], "in_r²SCAN": {"bader_charge_without_and_with_the_hole_e": [-1.43, -0.83], "correction_for_the_hole's_images_already_included_eV": 2.86}}], "agreement_of_the_functionals": {"shifts_whose_sign_they_agree_on": 8, "shifts_whose_sign_they_disagree_on": 0, "their_mean_span": "0.10 eV, or 7% of the shifts' mean size"}, "clean_face's_top_atoms'_binding_energies_in_r²SCAN_eV": ["O bonded to H, Ga and In, 2.7 Å deep: 535.99", "O bonded to H, Ga and In, 0.3 Å deep: 537.20", "Ga bonded to 4 O, 2.0 Å deep: 1121.90", "Ga bonded to 4 O, 2.5 Å deep: 1122.23", "Zn bonded to 4 O, 1.8 Å deep: 1026.25", "O bonded to H and Ga, 0.0 Å deep: 536.09", "O bonded to H and Ga, 0.4 Å deep: 536.46", "O bonded to H and 2 Zn, 1.8 Å deep: 536.45", "O bonded to H, In and Zn, 0.5 Å deep: 535.83", "Ga bonded to 5 O, 1.8 Å deep: 1122.26"], "structure": {"about": "In Å, with z along the outward normal. The atoms with lines are numbered, and the rest of the species and the slab's nearest atoms follow.", "cell_ang": [[10.829, 0.0, 0.0], [0.318, 10.751, 0.0], [0.0, 0.0, 25.0]], "atoms": ["Al1 0.00 0.00 0.00", "O2 0.94 -1.46 -0.44", "Cl3 -0.18 0.24 2.10", "O4 0.89 1.51 -0.50", "Zn5 -0.70 -2.08 -1.75", "Ga6 -4.16 -3.17 -5.24", "O7 -1.36 -0.38 -0.99", "H 1.27 -2.04 0.25", "H 1.24 1.93 0.30", "O -1.16 -3.87 -1.62", "O -4.17 -5.02 -5.23", "O -5.41 -2.02 -4.41", "Zn -1.83 0.39 -2.66", "O -2.53 -2.43 -6.06", "O -5.03 -2.98 -7.03", "O -0.62 -1.17 -3.55", "O -3.21 -2.88 -3.45", "In 1.22 2.78 -2.25", "H 2.59 -1.91 -1.88", "O 2.32 -2.04 -2.79", "Ga -4.36 -1.49 -2.98", "H 1.31 -3.38 -3.23", "In -3.64 -1.39 -7.63", "Zn 1.26 -0.57 -3.54", "Ga -2.65 -5.75 -5.98", "Ga -2.93 -4.18 -2.17", "O 1.28 1.31 -3.61", "O 0.72 4.56 -1.23", "O 0.79 -4.09 -3.67", "H 0.15 4.61 -0.45", "O -1.34 2.22 -2.92", "O -3.60 0.12 -3.37"]}, "run_times": ["the ground state of a slab in VASP, in PBEsol and then r²SCAN and then HSE06, with its answer to a field (108 atoms): 1,587 s on 16 vCPUs (Intel Xeon).", "a core hole of a slab in VASP, in PBEsol and then r²SCAN and then HSE06, 7 runs (108 atoms): 955 to 1,367 s each on 16 vCPUs (AMD EPYC, Intel Xeon)."]}